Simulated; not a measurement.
{"formula": "NiPdAg", "space_group": "P4/nmm", "property": "Bader charges", "method": {"name": "r²SCAN, with Bader's analysis of the density", "program": "our DFT code", "known_error": "In our tests on over 100 crystals, our DFT code's and VASP's mean charges of an element differed by 0.01 e in the median, and by about 0.3 e at most, in perchlorates, where our DFT code's match a calculation with all the electrons."}, "notes": ["A Bader charge is not an oxidation state: in a salt it's usually smaller, and in an alloy it also counts how the atoms share the space.", "Our own script averages the atoms' charges, and gives any maximum of the density on a bond between two like atoms of a non-metal or metalloid to those atoms.", "Electrons between the atoms, as in an electride, count as an atom's unless the density has a maximum there.", "The remaining notes are on the crystal's structure and ground state.", "r²SCAN can give a metal moments that are too large, or that the real one lacks, and can choose the wrong order."], "caution": "The crystal's structure or ground state is in some doubt; see the notes after the results.", "structure": {"origin_choice": 2, "cell": {"a": 2.797, "c": 10.93}, "sites": [["Ni", "2c", 0.25, 0.25, 0.0618], ["Pd", "2c", 0.25, 0.25, 0.7858], ["Ag", "2c", 0.25, 0.25, 0.4022]], "relaxed_in": "r²SCAN", "starting_structure": "a calculated one from the Alexandria database"}, "values": {"mean_charges_e": {"Ni": 0.16, "Pd": -0.23, "Ag": 0.07}, "mean_basin_volumes_Å3": {"Ni": 10.8, "Pd": 15.8, "Ag": 16.1}}, "ground_state": {"method": "r²SCAN", "program": "our DFT code", "energy_above_hull_meV_per_atom": 51, "magnetic_order": "ferromagnetic", "kind_of_order_is_decided_in_this_method": false}, "notes_on_the_results": {"notes": ["The remaining notes are on the crystal's structure and ground state.", "The magnetic order is undecided, since the lowest states are too close to rank with confidence."]}, "run_times": {"this_property": ["Our DFT code, r²SCAN single point with Bader charges (6 atoms, 1,296 k-points, spin-polarised): 89 s on 4 vCPUs (AMD EPYC)."]}}